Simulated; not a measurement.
{"formula": "Ti2MnIr2CuAl2", "space_group": "P-4m2", "property": "Mössbauer parameters", "of": {"nucleus": "193Ir"}, "method": {"name": "r²SCAN", "program": "dft", "known_error": "These runs use's own PAW data, which differ from the ground state's."}, "notes": ["Spin–orbit coupling is left out, which can move the gradients at and beside Ir. In our tests it moved some heavy elements' by next to nothing, and Bi's in Bi₂Se₃ by over half."], "structure": {"cell": {"a": 4.23, "c": 6.072}, "sites": [["Ti", "2g", 0, 0.5, 0.2397], ["Mn", "1a", 0, 0, 0], ["Ir", "1b", 0.5, 0.5, 0], ["Ir", "1d", 0, 0, 0.5], ["Cu", "1c", 0.5, 0.5, 0.5], ["Al", "2g", 0, 0.5, 0.7526]], "relaxed_in": "r²SCAN", "starting_structure": "a calculated one from the Open Quantum Materials Database"}, "values": {"sites": {"Ir1": {"isomer_shift_mm_per_s": 1.37, "quadrupole_splitting_mm_per_s": 2.2, "Vzz_1e21_V_per_m2": 14.2, "asymmetry": 0, "Vzz_axis": "along c"}, "Ir2": {"isomer_shift_mm_per_s": 1.07, "quadrupole_splitting_mm_per_s": -2.51, "Vzz_1e21_V_per_m2": -16.2, "asymmetry": 0, "Vzz_axis": "along c"}}, "mean_isomer_shift_mm_per_s": 1.22}, "ground_state": {"method": "r²SCAN", "program": "dft", "energy_above_hull_meV_per_atom": 0, "magnetic_order": "none"}, "notes_on_the_results": {"notes": ["The parameters are for atoms at rest. Velocities are for the γ ray of 73 keV. The splitting has the sign of eQVzz, for the ground level's tabulated quadrupole moment Q of +751 mb (Stone, IAEA, INDC(NDS)-0833, 2021). A site's number counts its element's sites in the structure's order.", "By Löwdin's projections in the DFT code, Ir1's d orbitals hold 8.04 electrons, and dxy + dx²−y² − (dxz + dyz)/2 − dz² is −0.09, with z along the axis of Vzz; Ir2's d orbitals hold 8.14 electrons, and dxy + dx²−y² − (dxz + dyz)/2 − dz² is +0.07, with z along the axis of Vzz. These counts move charge from anions to cations, so they compare only between sites with like neighbours, and to about 0.03 electron. A positive imbalance makes Vzz more positive, but uneven p orbitals, which aren't counted, often outweigh it.", "The isomer shift is against Ir metal, from the density at the nucleus by a straight line that is fitted to the measured shifts of 7 sites. So few sites make the known error itself unsure, and five of them are complex ions, which we calculated in salts of our own choice."]}, "run_times": {"this_property": ["r²SCAN single point with electric field gradients (8 atoms, 3,528 k-points): 98 s on 4 vCPUs (Intel Xeon).", "r²SCAN single point with electric field gradients on a coarser k-mesh as a check (8 atoms, 1,694 k-points): 33 s on 4 vCPUs (Intel Xeon).", "r²SCAN single point (8 atoms, 810 k-points): 34 s on 4 vCPUs (AMD EPYC).", "Together these used 11 vCPU-minutes."]}}